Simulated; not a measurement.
{"formula": "TlCuPuS3", "space_group": "Cmcm", "property": "magnetic ordering temperature, exchange couplings and magnons", "method": {"name": "r²SCAN fit to collinear orders' energies, with a classical Monte Carlo", "program": "The DFT code and UppASD 6.0.2", "known_error": "Our tests had too few crystals with such spins to give its error."}, "notes": ["These values belong to the calculated collinear order, which may well not be the real one, and another order would have others.", "The couplings are from the energies of collinear orders, with the relaxed crystal held. 12 runs were made, in cells of up to 24 atoms. The k-meshes have 40 to 80 points.", "The Curie–Weiss temperature is much rougher than an ordering temperature, and can have the wrong sign where couplings compete.", "With the same couplings, quantum spins S would have mean-field and Curie–Weiss temperatures (S + 1)/S times as large as these classical ones.", "The remaining notes are on the crystal's structure and ground state.", "A partly filled 5f shell has several states in r²SCAN, and a calculation can end in one that is up to 0.1 eV per atom above the lowest, with another gap and another ranking of the magnetic orders.", "r²SCAN puts the filled 5f levels of plutonium too high and the empty ones too low, so the real gap may be much wider than r²SCAN's.", "r²SCAN can choose the wrong magnetic order, or give one to a crystal that really has none."], "caution": "Some of these results are doubtful; see the notes after them.", "structure": {"cell": {"a": 3.986, "b": 13.914, "c": 10.329}, "sites": [["Tl", "4c", 0, 0.2558, 0.25], ["Cu", "4c", 0, 0.5366, 0.25], ["Pu", "4a", 0, 0, 0], ["S", "4c", 0, 0.9416, 0.25], ["S", "8f", 0, 0.3774, 0.5615]], "relaxed_in": "r²SCAN", "starting_structure": "a calculated one from the Open Quantum Materials Database"}, "values": {"curie_temperature_K": null}, "ground_state": {"method": "r²SCAN", "program": "dft", "energy_above_hull_meV_per_atom": 0, "magnetic_order": "ferromagnetic", "kind_of_order_is_decided_in_this_method": false}, "notes_on_the_results": {"notes": ["Because of the f moments of Pu, none of the figures below is given as a value.", "They are fitted to E = −Σ J e·e over pairs of unit vectors, so a positive J favours parallel spins. There are 4 couplings, out to 7.2 Å, which take in those of longer bonds. The model lacks a coupling between spins two steps apart along a row of neighbours, at 8.0 Å, which no order in a merely doubled cell can show. The fit misses the energies by 0.45 meV per spin, where those energies span 32 meV per spin. So large a misfit could hide weak couplings that matter, so the results are rough. The spins are Pu 4.0 μB, by the orders' net moments. Spin–orbit coupling is left out, and the functional describes the f moments of Pu badly, so what follows may be far from the truth.", "The chief couplings in meV, each with the first atom's number of such neighbours: Pu–Pu +5.1 (2 at 3.99 Å), +10.5 (2 at 5.16 Å), +0.9 (4 at 6.52 Å), +0.28 (4 at 7.24 Å).", "All of one atom's couplings add up to: Pu +36.1 meV.", "In the model this order is stable against every small turn, so no spiral, canting or other order lies lower. But the coupling that the model lacks, two steps along a row, can turn such an order into a spiral, and usually lowers the ordering temperature. So a spiral isn't ruled out for the crystal.", "In a classical Monte Carlo (UppASD) it orders at 82 K, against 140 K in mean field. The Curie–Weiss temperature is +140 K for these classical spins.", "Magnons, by UppASD's linear spin-wave theory without anisotropy: their band is 32 meV wide, and the stiffness D of ħω = Dq² is 50 meV Å², the geometric mean of three principal values that run from 13 to 170. That is an exchange stiffness A of 0.56 pJ/m.", "The remaining notes are on the crystal's structure and ground state.", "The ground state's moments on plutonium are the spins alone, without the orbital moments that spin–orbit coupling brings. The real moments on plutonium, and their order, may be quite different, or they may vanish.", "The magnetic order is undecided, since the lowest states are too close to rank with confidence."]}, "run_times": {"this_property": ["r²SCAN single point, 2 runs (12 atoms, 80 k-points, spin-polarised): 86 s to 1.8 min each on 4 vCPUs (Intel Xeon).", "r²SCAN single point, 10 runs (24 atoms, 40 k-points, spin-polarised): 29 s to 2.2 min each on 16 vCPUs, summing to 13 min.", "UppASD, classical Heisenberg Monte Carlo temperature scan with the model's ground state and spin waves (2 spins and 12 couplings per cell, supercells of some thousands of spins): 24 s on 16 vCPUs (AMD EPYC).", "Together these used 3.8 vCPU-hours."]}}